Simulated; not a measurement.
{"formula": "BiRuO5", "space_group": "P1", "property": "relaxed structure and formation energy", "method": {"name": "r²SCAN+rVV10", "program": "dft", "known_error": "On layered crystals in our tests, it missed measured formation enthalpies by 0.08 eV per atom and volumes by 1.9% on average. Its competing phases and elements may have used one too. Put on one zero, their energies agreed within 0.13 meV per atom in nine of ten, but about one magnetic run in fifty ended in another state."}, "notes": ["The values with spin–orbit coupling rest on a further run, with no atom moved and the spins started along c. All the others leave it out. In our tests on four compounds of Pb, formation energies lay 0.12 eV per atom below measured enthalpies on average without the coupling, and 0.03 below with it.", "The hull is built from a list of measured and predicted phases of these elements, in the same method. Most of those were relaxed by a learned potential and then loosely by DFT, which in a few left the potential's cell as it was.", "In our tests the cohesive energies of 22 transition metals missed by 0.4 eV per atom on average, and a compound carries its elements' errors in proportion.", "Without spin–orbit coupling, which lowers free atoms of Tl, Pb, Bi and Po, the cohesive energy is too high.", "A label such as Bi1 counts that element's sites, in the structure's order.", "The formation energy is relative to rhombohedral Bi, hcp Ru and O₂ molecules.", "Our list of phases has no other structure of this formula, so none was compared.", "Its gap is called direct or indirect in the zone of the magnetic cell, which is twice as large as the crystal's primitive cell and folds its bands.", "Without a U, the gap in r²SCAN+rVV10 of a compound with moments on an open d shell can be several times too narrow.", "The magnetic orders were compared without spin–orbit coupling, which is strong on Ru, and can change which is lowest.", "r²SCAN+rVV10 can choose the wrong magnetic order, or give one to a crystal that really has none."], "caution": "Some of these results are doubtful; see the notes after them.", "structure": {"cell": {"a": 5.632, "b": 5.713, "c": 8.092, "alpha": 111.01, "beta": 90.32, "gamma": 113}, "sites": [["Bi", "1a", 0, 0, 0], ["Bi", "1a", 0.4127, 0.7757, 0.6358], ["Ru", "1a", 0.4056, 0.6367, 0.0677], ["Ru", "1a", 0.7871, 0.3442, 0.5823], ["O", "1a", 0.0793, 0.3418, 0.5019], ["O", "1a", 0.0512, 0.743, 0.7529], ["O", "1a", 0.2399, 0.3286, 0.8787], ["O", "1a", 0.259, 0.4753, 0.215], ["O", "1a", 0.2801, 0.8886, 0.1281], ["O", "1a", 0.5765, 0.0014, 0.4353], ["O", "1a", 0.6277, 0.5061, 0.5052], ["O", "1a", 0.5832, 0.8164, 0.8846], ["O", "1a", 0.7112, 0.2635, 0.7703], ["O", "1a", 0.7385, 0.7283, 0.1396]], "relaxed_in": "r²SCAN+rVV10", "before_relaxation": {"source": "a calculated one from the Alexandria database", "space_group": "P1", "cell": {"a": 5.852, "b": 6.064, "c": 8.779, "alpha": 108.39, "beta": 90.75, "gamma": 117.82}, "sites": [["Bi", "1a", 0, 0, 0], ["Bi", "1a", 0.4016, 0.8064, 0.6747], ["Ru", "1a", 0.3879, 0.6456, 0.0765], ["Ru", "1a", 0.744, 0.3653, 0.603], ["O", "1a", 0.0322, 0.3891, 0.5248], ["O", "1a", 0.0384, 0.7642, 0.7671], ["O", "1a", 0.2248, 0.3458, 0.897], ["O", "1a", 0.2389, 0.4557, 0.2045], ["O", "1a", 0.2557, 0.8634, 0.1251], ["O", "1a", 0.5188, 0.0216, 0.4738], ["O", "1a", 0.5803, 0.52, 0.5487], ["O", "1a", 0.5815, 0.847, 0.9083], ["O", "1a", 0.6878, 0.2771, 0.7816], ["O", "1a", 0.7245, 0.7632, 0.1529]]}}, "values": {"formation_energy_eV_per_atom": -0.921, "energy_above_hull_meV_per_atom": 159, "cohesive_energy_eV_per_atom": 4.28, "band_gap_eV": 0.28, "gap_is_direct": false, "least_direct_gap_eV": 0.46, "density_g_per_cm3": 5.87, "volume_Å3_per_atom": 15.75, "magnetic_order": "antiferromagnetic", "kind_of_order_is_decided_in_this_method": true, "net_moment_μB_per_formula_unit": 0.0, "formation_energy_with_spin_orbit_eV_per_atom": -0.856, "band_gap_with_spin_orbit_eV": 0.24, "dimensions_of_bonding": 2, "is_polar": true, "nearest_neighbours_Å": {"Ru–O": 1.75, "Bi–O": 2.11}, "neighbours": {"Bi1 and Bi2": "6 O at 2.11 to 2.45 Å", "Ru1 and Ru2": "5 O (4 at 1.75 to 1.78 and 1 at 2.09 to 2.13 Å) [RuO₅ trigonal bipyramid; more O from 2.84 Å]", "O1, O3, O4, O5, O6, O7, O9 and O10": "1 Ru at 1.75 to 1.78 Å and 1 Bi at 2.28 to 2.45 Å (Ru–O–Bi 101 to 138°)", "O2 and O8": "1 Ru at 2.09 to 2.13 Å and 2 Bi at 2.11 to 2.22 Å"}, "shortest_distances_of_other_pairs_Å": {"Bi–Ru": 3.29, "Bi–Bi": 3.89}, "lowest_mixture_of_other_formulas": [{"formula": "BiRuO4", "space_group": "P2_1/c", "share_of_atoms": 0.857, "formation_energy_eV_per_atom": -1.248, "structure_is_from": "Alexandria"}, {"formula": "O2", "space_group": "C2/m", "share_of_atoms": 0.143, "formation_energy_eV_per_atom": -0.068, "structure_is_from": "the Materials Project"}], "energy_above_that_mixture_meV_per_atom": 159}, "notes_on_the_results": {"notes": ["DFT reaches this structure both by itself and after a learned potential has taken the relaxation's first steps. Its relaxation looked for no distortion of lower symmetry, except any that an order of spins or orbitals brings. A separate calculation of its harmonic phonons, in the same method, gave an imaginary mode. That may mean that the crystal would distort at 0 K, but in a metal or a magnet it can also be only an error of that calculation. These values are for the structure as given.", "The crystal's relaxation moved far from the starting structure.", "Through its 6 O, each Bi shares edges with 2 Ru, and corners with 2 Bi (Bi–O–Bi 129 to 130°) and 2 Ru. Through its 5 O, each Ru shares edges with 2 Bi, and corners with 2 Bi.", "The strongest bonds, judged by their lengths, form layers, and the shortest contact between those is O–O at 2.71 Å.", "Spin–orbit coupling changes the gap by at most a third, and on average narrows the direct gaps by under a third of the least one, so the bands are taken not to be inverted by it."]}, "run_times": {"relaxation_and_ground_state": ["The learned potential PET-MAD, first guess at the structure, which DFT may not use (14 atoms): 23 s on 4 vCPUs (Intel Xeon).", "r²SCAN+rVV10 single point, 2 runs (14 atoms, 48 k-points, spin-polarised): 20 to 33 s each on 4 vCPUs.", "r²SCAN+rVV10 single point (14 atoms, 256 k-points, spin-polarised): 4 s on one H100 GPU.", "r²SCAN+rVV10 single point, 31 runs: from 5 s (14 atoms, 90 k-points, light settings) to 61 s (56 atoms, 30 k-points, spin-polarised, light settings) on 16 vCPUs, summing to 10 min.", "r²SCAN+rVV10 relaxation, 4 runs (14 atoms, spin-polarised): from 3 s (48 k-points, 2 steps) to 8 s (80 k-points, 14 steps) on one H100 GPU, summing to 20 s.", "r²SCAN+rVV10 relaxation, 10 runs (spin-polarised): from 17 s (14 atoms, 168 k-points, 2 steps) to 91 s (28 atoms, 45 k-points, 11 steps) on 16 vCPUs, summing to 8.1 min.", "r²SCAN+rVV10 single point with band energies, 4 runs (28 atoms, spin-polarised): from 26 s (32 k-points, bands at 12 k-points) to 2.0 min (84 k-points, bands at 185 k-points) on 16 vCPUs (AMD EPYC), summing to 4.5 min.", "r²SCAN+rVV10+SOC single point with band energies, 2 runs (28 atoms, 32 k-points): 2.9 min (bands at 12 k-points) and 58 min (with a search for the band edges over many further k-points) on 16 vCPUs (AMD EPYC).", "Together these used 22 vCPU-hours and 24 s of an H100."]}}